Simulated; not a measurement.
{"material": "amorphous Bi₅₀Pb₃₆Zr₁₄ oxide", "nominal_atomic_percent": {"Bi": 20.92, "O": 58.16, "Pb": 15.06, "Zr": 5.86}, "how_its_cells_were_made": "The learned potential PET-MAD-S 1.6 cooled 6 melts of about 100 atoms (starting temperature 4200 to 4500 K) at 91 to 98 K/ps, with its pressure corrected to DFT's, to 45% of their starting temperature, and then to 300 K in a few ps. VASP, in r²SCAN+rVV10 without spin, then relaxed each glass's atoms and volume at 0 K. Springs kept the hot anions from pairing. So fast a quench leaves more disorder than a real glass has, and the composition may really crystallise or unmix.", "cell": "Number 5 of 6. One cell's values scatter about the glass's.", "atoms_in_the_cell": {"Bi": 20, "O": 57, "Pb": 15, "Zr": 6}, "structure": {"method": "A learned potential's quench, last relaxed in r²SCAN+rVV10 by our DFT code.", "cubic_cell_side_angstrom": 12.443, "positions_angstrom": {"Bi": [[7.67, 11.45, 11.85], [4.11, 11.5, 11.81], [1.64, 8.89, 4.6], [10.58, 3.77, 7.1], [12.11, 11.8, 11.13], [7.81, 7.98, 12.12], [3.28, 5.14, 5.05], [11.89, 6.22, 4.4], [11.33, 11.77, 3.07], [7.82, 7.64, 7.11], [8.26, 9.39, 3.62], [9.51, 2.15, 11.56], [11.22, 4.63, 1.02], [6.63, 4.25, 7.52], [12.31, 6.92, 8.22], [5.97, 9.46, 9.62], [5.49, 2.24, 1.24], [5.02, 0.05, 7.68], [2.16, 10.57, 8.0], [10.73, 8.46, 1.21]], "O": [[7.74, 8.38, 9.82], [3.54, 2.82, 5.34], [10.35, 7.59, 8.34], [0.15, 3.84, 2.62], [0.06, 8.62, 9.77], [0.46, 0.99, 3.43], [11.98, 6.99, 2.32], [3.79, 11.1, 6.69], [0.97, 8.5, 0.42], [8.92, 9.08, 5.59], [8.93, 9.74, 0.02], [2.07, 3.02, 9.33], [3.18, 4.83, 7.18], [1.0, 11.16, 6.26], [3.45, 1.49, 7.88], [10.92, 2.91, 5.17], [2.44, 8.74, 2.61], [5.97, 12.43, 0.7], [3.65, 7.42, 6.12], [0.53, 3.95, 11.95], [3.32, 11.34, 1.41], [8.29, 5.03, 6.56], [10.2, 0.11, 11.45], [2.07, 10.57, 11.6], [4.97, 1.1, 2.97], [6.33, 9.74, 11.99], [7.79, 11.47, 3.79], [10.7, 2.84, 9.96], [11.86, 5.42, 9.66], [0.6, 1.32, 10.89], [6.06, 6.16, 8.03], [12.06, 8.25, 5.16], [7.6, 2.53, 1.26], [10.24, 9.68, 2.98], [5.74, 4.31, 5.64], [9.87, 7.43, 11.31], [9.35, 4.53, 12.01], [3.42, 1.03, 11.5], [1.32, 4.19, 5.35], [6.27, 9.17, 7.4], [8.98, 7.38, 1.63], [1.53, 6.68, 4.24], [1.15, 1.55, 5.96], [7.54, 2.29, 4.55], [5.45, 3.67, 2.92], [6.76, 7.32, 5.25], [10.96, 2.45, 0.66], [10.86, 11.72, 5.13], [11.33, 5.64, 6.63], [0.12, 3.23, 7.8], [1.06, 12.23, 8.78], [0.11, 11.62, 0.78], [3.58, 11.69, 9.36], [5.66, 0.7, 5.71], [6.91, 11.3, 9.79], [0.66, 10.55, 3.24], [9.52, 4.33, 2.49]], "Pb": [[7.42, 5.3, 4.42], [5.38, 11.41, 2.63], [10.21, 9.17, 9.9], [5.12, 8.94, 5.47], [0.89, 2.03, 0.77], [10.88, 9.79, 6.33], [1.9, 8.44, 10.89], [9.55, 5.65, 10.01], [2.24, 12.42, 4.7], [3.88, 6.69, 8.17], [7.83, 4.92, 1.18], [1.73, 6.77, 1.74], [7.97, 0.3, 5.57], [11.97, 0.39, 7.01], [9.14, 2.16, 2.92]], "Zr": [[2.44, 1.04, 9.77], [2.15, 3.0, 7.13], [1.62, 10.28, 1.31], [0.24, 2.79, 4.32], [0.15, 3.47, 10.05], [5.39, 2.43, 4.54]]}}, "density": {"method": "The volume that VASP's r²SCAN+rVV10 gave after the learned potential's quench.", "known_error": "It was 4% from the measured density (root mean square) in 45 oxide glasses and dense films.", "g_per_cm3": 7.54}, "thermal_conductivity": {"method": "Calculated by the harmonic theory of Allen and Feldman, in r²SCAN+rVV10 without spin, by our plane-wave PAW DFT code. That relaxed the cell's atoms again at its volume, to 0.003 eV/Å, and found its force constants by perturbation theory, at 500 eV and Γ. They were interpolated to 4×4×4 wavevectors, with the long-ranged forces of the Born charges. A mode's diffusivity sums its couplings to the others by the heat flux, and we gave that sum's delta function a Gaussian's standard deviation of 0.76 meV, which is four spacings of the lower half of the modes. The modes have Bose–Einstein statistics, and the structure is frozen at every temperature. Anharmonicity, the long free paths of sound waves, any electrons' heat and a film's interfaces are left out.", "known_error": "It usually reads low, and it failed its check on films. For about 55 bulk oxide glasses at room temperature, it gave a median 0.8 of the measured value, and 0.65 to 1.1 for eight in ten. About a quarter of those were measured as diffusivities, which we multiplied by our own heat capacities. For 19 oxide and nitride films the median was 0.8 too, but that range was 0.5 to 1.6, and it predicted the changes between one laboratory's films no better than assuming none. In–Zn and In–Ga–Zn oxides read 0.45 to 0.75, and no oxide of Hf or Zr could be checked. Other temperatures are nearly unchecked, and the cold values can be much lower still, as Si₃N₄'s was at 100 K.", "at_300_k_w_per_m_k": 0.365, "along_x_y_and_z_at_300_k_w_per_m_k": [0.311, 0.363, 0.422], "by_temperature_w_per_m_k": {"100 K": 0.199, "150 K": 0.263, "200 K": 0.311, "250 K": 0.343, "300 K": 0.365, "400 K": 0.392, "500 K": 0.406, "600 K": 0.414}}, "dielectric_response": {"method": "Perturbation theory in r²SCAN+rVV10 by our DFT code, on a shifted 2×2×2 mesh, with the ions' part from the harmonic modes at Γ. One soft mode can dominate that part in a cell.", "known_error": "These weren't themselves checked against measurements. In 356 oxide cells both constants were a median 2% above those of a method in VASP, whose static constant erred by about 25% against measured oxides. That one was 1.6 to 1.8 times too high for five of nine films with much La or Zr, and only 0.4 to 0.6 of the four highest measured constants, those of Nb₂O₅, SrTa₂O₆, LaLuO₃ and a bismuth borate.", "electronic_dielectric_constant": 4.77, "static_dielectric_constant": 22.7, "mean_born_charges_e": {"Bi": 3.67, "O": -2.53, "Pb": 2.73, "Zr": 4.94}}, "run_times": ["r²SCAN+rVV10 relaxation, perturbation theory with a field and Allen–Feldman sums in our DFT code (98 atoms): 958 s on 16 vCPUs (AMD EPYC)."]}